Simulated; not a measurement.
{"formula": "BaAl2", "space_group": "Fd-3m", "property": "surface energy and work function", "of": {"face": "(1 1 1)", "termination": "half a plane of Al, with Ba at 0.61 Å beneath it as cut"}, "method": {"name": "r²SCAN on a slab", "program": "dft", "known_error": "In our r²SCAN tests, work functions were 0.2 eV too low on average and up to 0.7 (37 faces of 16 crystals), and five elements' mean surface energies within 21% of measurement; compounds' are untested."}, "notes": ["The surface stress is rough: in our test on one face of a metal, it went from 0.8 to 1.9 N/m with the mesh and the thickness.", "The cut leaves half of one plane on each side, and a face that ends in a whole plane can have very different values.", "The cut breaks 28.7 Ba–Al (3.53 Å), 9.6 Al–Al (3.01 Å) and 9.6 Ba–Ba (3.68 Å) bonds per nm², for the two new faces together.", "The slab is bare and stoichiometric. A learned potential (PET-OMat) chose its cut and starting positions, from which r²SCAN relaxed it. A reconstruction may have been missed, and no other thickness was tried.", "The remaining notes are on the crystal's structure and ground state.", "A real form can lie above another if it is made at high pressure or temperature. DFT can also misrank two forms, as r²SCAN puts rutile above anatase, and hcp Co above bcc."], "caution": "Some of these results are doubtful; see the notes after them.", "values": {"surface_energy_J_per_m2": 0.48, "work_function_eV": 1.57, "tensile_surface_stress_averaged_over_directions_N_per_m": -0.4, "outer_atoms_move_out_from_slab_middle_A": {"Al": -1.12}}, "structure": {"origin_choice": 2, "cell": {"a": 8.505}, "sites": [["Ba", "8a", 0.125, 0.125, 0.125], ["Al", "16d", 0.5, 0.5, 0.5]], "relaxed_in": "r²SCAN", "starting_structure": "a calculated one from the Materials Project", "slab": {"atoms": 36, "thickness_A": 14.7, "surface_cell": {"a": 6.01, "b": 10.42, "gamma": 90.0}}}, "ground_state": {"method": "r²SCAN", "program": "dft", "energy_above_hull_meV_per_atom": 59, "magnetic_order": "none"}, "notes_on_the_results": {"notes": ["Relaxing moves Al atoms by up to 1.1 Å, so the values are of a face that has rearranged, and may no longer end as it was cut.", "The remaining notes are on the crystal's structure and ground state.", "Another structure of this formula, one built by analogy with a form of SrAl₂, in space group P4/nmm, lies 54 meV per atom below the crystal."]}, "run_times": {"this_property": ["The learned potential PET-OMat, first guess at the structure, which DFT may not use (6 atoms): 11 s on 4 vCPUs (AMD EPYC).", "The learned potential PET-OMat, screening and relaxations of candidate slabs, 3 runs (at most 112 atoms): from 42 s (1 face) to 3.1 min (7 faces) on 16 vCPUs (AMD EPYC), summing to 4.6 min.", "r²SCAN relaxation in a fixed cell, 3 runs (cell with vacuum): from 45 s (36 atoms, 24 k-points, 6 steps) to 98 s (72 atoms, 9 k-points, 6 steps) on 16 vCPUs (AMD EPYC), summing to 3.4 min.", "r²SCAN single point, 6 runs: from 26 s (12 atoms, 756 k-points) to 95 s (72 atoms, 25 k-points, cell with vacuum) on 16 vCPUs (AMD EPYC), summing to 4.8 min.", "Together these used 3.4 vCPU-hours.", "These runs were for 3 cuts of its faces together."]}}